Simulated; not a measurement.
{"formula": "Sr4Fe3O10", "space_group": "I4/mmm", "property": "plasma frequency and Fermi velocity", "method": {"name": "r²SCAN+U (U = 2.5 eV on Fe)", "program": "The DFT code and BoltzTraP2 26.3.1", "known_error": "In our tests on 28 metals, its plasma frequencies missed the measured ones by 13% in the median and were mostly too high, most of all in the magnets Fe and FeSn, at 1.7 and 2.6 times the measured."}, "notes": ["BoltzTraP2 interpolated the bands from 273 irreducible k-points. The sums over the Fermi surface are at 300 K, without spin–orbit coupling. The plasma frequency is Drude's, unscreened. All electrons are taken to have one mean free path λ, which isn't calculated. Correlations that make electrons heavier are left out.", "These figures depend on the U, and this method can leave a real Mott insulator metallic.", "These are the figures of the magnetic order that is given, and can change much with that order.", "The remaining notes are on the crystal's structure and ground state.", "r²SCAN+U can choose the wrong magnetic order, or give one to a crystal that really has none."], "caution": "The crystal's structure or ground state is in some doubt; see the notes after the results.", "values": {"plasma_frequency_eV": 2.59, "rms_fermi_velocity_1e5_m_per_s": 5.29, "resistivity_times_mean_free_path_1e-16_ohm_m2": 45.1, "lowest_plasma_frequency_eV": 0.56, "highest_plasma_frequency_eV": 3.14, "resistivity_times_mean_free_path_along_best_axis_1e-16_ohm_m2": 30.9, "resistivity_times_mean_free_path_along_worst_axis_1e-16_ohm_m2": 551, "spin_polarisation_of_current_percent": 100}, "structure": {"cell": {"a": 3.854, "c": 27.803}, "sites": [["Sr", "4e", 0, 0, 0.2985], ["Sr", "4e", 0, 0, 0.4315], ["Fe", "2a", 0, 0, 0], ["Fe", "4e", 0, 0, 0.1395], ["O", "4c", 0, 0.5, 0], ["O", "4e", 0, 0, 0.0704], ["O", "4e", 0, 0, 0.2086], ["O", "8g", 0, 0.5, 0.1386]], "relaxed_in": "r²SCAN+U (U = 2.5 eV on Fe)", "starting_structure": "a calculated one from the Alexandria database"}, "ground_state": {"method": "r²SCAN+U", "program": "dft", "energy_above_hull_meV_per_atom": 0, "magnetic_order": "ferromagnetic", "kind_of_order_is_decided_in_this_method": false}, "notes_on_the_results": {"notes": ["The plasma frequency is 3.14 eV in the ab plane and 0.56 along c, with a root mean square of 2.59.", "The resistivity times λ is 30.9 × 10⁻¹⁶ Ω m² in the ab plane and 551 along c, with a harmonic mean of 45.1.", "The mean plasma frequency is 2.59 eV for the majority spin and 0.00 eV for the minority spin, which add in squares. In these sums the two spins have 0.11 and 0.00 states per eV and atom. With one relaxation time, the current's spin polarisation is 100%, in favour of the majority spin.", "The remaining notes are on the crystal's structure and ground state.", "The magnetic order is undecided, since the lowest states are too close to rank with confidence.", "The Fe ions lie on a symmetry axis and, by a rough count from the net moment, may have their d level partly filled, and no run started from a Jahn–Teller distortion that alternates from ion to ion. So r²SCAN+U could have missed a gap that needs such a distortion, or an order of the orbitals or charges.", "The crystal comes out as a metal with its U, which suits insulators: a U favours moments, and an order of charges or orbitals that would open a gap can be missed."]}, "run_times": {"this_property": ["r²SCAN+U single point with band energies, 5 runs (17 atoms, 484 k-points, spin-polarised): from 23 s (bands at 51 k-points) to 65 s (bands at 320 k-points) on 16 vCPUs (AMD EPYC), summing to 3.9 min.", "BoltzTraP2, band interpolation and Boltzmann transport, 3 runs (17 atoms, 8 bands): from 6 s (51 irreducible k-points) to 8 s (273 irreducible k-points) on 4 vCPUs (AMD EPYC), summing to 21 s.", "Together these used 64 vCPU-minutes."]}}